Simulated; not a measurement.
{"material": "I4/mcm Zr₂Ni(211) on P6/mmm YSi₂(11-20)", "family": "joints between two conductors", "design": {"substrate": "YSi2 P6/mmm", "film": "Zr2Ni", "fit": 1}, "method": "One abrupt interface between two stoichiometric slabs in vacuum, at 0 K, with the film strained to the substrate. Each crystal was relaxed beforehand in r²SCAN+rVV10 in VASP. The learned potential PET-MAD ranked its faces and endings, and with D3 chose the arrangement, and but for a ferromagnet set the film's thinning and inner displacements and each slab's far face, which DFT holds as they are. r²SCAN+rVV10 in our DFT code (PAW, 480 eV, dipole correction) relaxed up to 6 Å on each side of the interface, and the same atoms of each slab alone, for up to three pairs of endings. The values are those of the pair with the highest work of separation less what its two cuts cost in the potential.", "check_against_measurements": {"summary": "The works were compared with published values for 30 pairs. The 6 pairs of solid elements, whose values rest on estimated surface energies, were 0.27 J/m² off (root mean square), but the 24 of a metal on a carbide, nitride or boride, mostly measured as liquid drops and then raised by 28% (the median by which the solid metals' calculated surface energies exceed their liquids' measured surface tensions), were 1.3 J/m² too high on average, and their differences hardly beat predicting none (1.15 against 1.26 J/m²). The work functions of 41 faces, nearly all of elements, were 0.31 eV off, and 0.11 eV too low on average. Works between other compounds, and the distance, are unchecked. About a fifth of the library was added after this comparison: most of its magnets, ordered alloys and semimetals, every crystal of over 24 atoms, and those with Pr, Nd or a noble gas.", "properties": {"work of separation": {"bar": "missed, with an error in a change of 1.18 J/m², against a bar of 0.45 and 1.44 for predicting no change", "least_change_taken_as_resolved": "1.45 J/m²"}, "contact potential": {"bar": "missed, with an error in a change of 0.41 eV, against a bar of 0.30 and 0.82 for predicting no change", "least_change_taken_as_resolved": "0.45 eV"}}}, "known_limit": "Where a line on other endings gives only their values, their warnings weren't printed. Such an ending may have a field, charge in its bands, next to no gap or rearranged atoms, as about half of those in a test of junctions did.", "warnings": ["Nothing tests whether the two crystals would react, or whether this interface could be grown. Other faces, endings or oxygen contents can give very different values."], "caution": "Some of these results are doubtful; see the notes after them.", "substrate": {"formula": "YSi2", "space_group": "P6/mmm", "lattice_lengths_A": [4.067, 4.067, 3.975], "face": "(11-20)", "cells_in_the_ending": 1, "outer_planes_before_relaxing": "YSi₂, YSi₂ at 2.0 Å", "bare_work_function_eV": 3.77}, "film": {"formula": "Zr2Ni", "space_group": "I4/mcm", "lattice_lengths_A": [6.451, 6.451, 5.235], "face": "(211)", "cells_in_the_ending": 1, "outer_planes_before_relaxing": "Ni, ZrNi at 1.4 Å, Zr₂ at 1.9 Å, ZrNi at 2.4 Å", "bare_work_function_eV": 4.08}, "fit": "2 cells of Zr₂Ni(211) on 3 of YSi₂(11-20), with [01-1] along [1-101], in 84.0 Å² and 114 atoms; the film is strained by +1.8% and −4.3% in the plane and +1.3% along its normal", "values": {"work_of_separation_J_per_m2": 3.32, "shortest_distance_across_A": 2.24, "contact_potential_eV": 0.31}, "standard_errors": {"work_of_separation_J_per_m2": 0.16, "contact_potential_eV": 0.05, "shortest_distance_across_A": 0.01}, "definitions": {"work_of_separation_J_per_m2": "The energy to part the interface into two relaxed slabs, with the film still strained.", "shortest_distance_across_A": "The shortest distance between an atom of the substrate and one of the film.", "contact_potential_eV": "The film's work function less the substrate's, on the bare faces that join.", "standard_errors": "Rough allowances for tied endings, a field in a slab or charge in r²SCAN's bands. They aren't statistical, and leave out the method's own error."}, "search": ["the learned potential PET-MAD, with D3's dispersion, relaxed 30 placings of 3 pairs of endings, and has a work of separation of 3.56 J/m² for this one", "YSi₂ ends, before relaxing and in one cell of its face, in YSi₂, YSi₂ at 2.0 Å", "Zr₂Ni ends, before relaxing and in one cell of its face, in Ni, ZrNi at 1.4 Å, Zr₂ at 1.9 Å, ZrNi at 2.4 Å"], "other_endings": ["in the same DFT with Zr₂Ni ending in ZrNi, Zr₂ at 0.6 Å, ZrNi at 1.2 Å, ZrNi at 2.6 Å, which ranks 0.16 J/m² behind: contact potential +0.20 eV and work of separation 2.99 J/m²", "in the same DFT with Zr₂Ni ending in Zr, Zr₂ at 0.4 Å, ZrNi at 0.9 Å, ZrNi at 2.4 Å, which ranks 0.31 J/m² behind: contact potential −0.07 eV and work of separation 3.00 J/m²", "another pair of endings ties with the first, in this ranking or in the potential's alone, so its values could have come first"], "bonding": "shortest distance across 2.24 Å (Ni–Si, the film's atom first); contacts within 1.17 times their covalent radii and 0.7 Å of both atoms' shortest: Ni–Si 14.3 per nm² at 2.24–2.69 Å, Zr–Si 11.9 per nm² at 2.66–3.12 Å, Ni–Y 6.0 per nm² at 2.77–3.36 Å, Zr–Y 3.6 per nm² at 3.29–3.41 Å", "structure": {"cell_A": [[3.975, 7.044, 0.0], [-7.951, 7.044, 0.0], [0.0, 0.0, 38.4]], "symbols": "Y Si Si Y Si Si Y Si Si Y Si Si Y Si Si Y Si Si Y Si Si Y Si Si Y Si Si Y Si Si Y Si Si Y Si Si Y Si Si Y Si Si Y Si Si Y Si Si Y Si Si Y Si Si Zr Zr Zr Zr Ni Ni Zr Zr Zr Zr Ni Ni Zr Zr Zr Zr Ni Ni Zr Zr Zr Zr Ni Ni Zr Zr Zr Zr Ni Ni Zr Zr Zr Zr Ni Ni Zr Zr Zr Zr Ni Ni Zr Zr Zr Zr Ni Ni Zr Zr Zr Zr Ni Ni Zr Zr Zr Zr Ni Ni", "substrate_atoms": 54, "positions_from_the_learned_potential_A": [[-3.98, 10.58, 7.79], [-1.99, 8.27, 7.52], [-5.97, 5.83, 7.53], [-3.98, 7.05, 9.58], [-1.99, 11.77, 9.61], [-1.99, 9.37, 9.61], [-3.98, 10.57, 11.64], [-1.99, 8.21, 11.63], [-5.96, 5.88, 11.63], [-3.97, 7.03, 13.64], [-1.97, 11.8, 13.66], [-1.98, 9.45, 13.58], [-4.0, 10.59, 15.47], [-2.0, 8.19, 15.54], [-5.86, 5.77, 15.8], [-3.85, 7.26, 17.63], [-1.85, 11.94, 18.38], [-1.97, 9.59, 17.41], [-0.0, 3.53, 7.79], [-5.96, 8.27, 7.52], [1.98, 5.83, 7.53], [-0.0, 0.01, 9.58], [1.98, 4.73, 9.61], [-5.97, 9.37, 9.61], [-0.0, 3.53, 11.64], [-5.96, 8.21, 11.63], [1.99, 5.88, 11.63], [-3.98, 14.06, 13.69], [1.94, 4.66, 13.62], [-6.0, 9.36, 13.67], [-0.02, 3.46, 15.72], [-5.94, 8.17, 15.71], [1.91, 5.81, 15.65], [-3.98, 13.83, 17.46], [1.95, 4.55, 17.74], [-6.1, 9.16, 17.89], [-3.98, 3.53, 7.79], [1.99, 8.27, 7.52], [-1.99, 5.83, 7.53], [-0.0, 7.05, 9.58], [-1.99, 4.73, 9.61], [-1.99, 2.32, 9.61], [-3.98, 3.53, 11.64], [1.99, 8.21, 11.63], [-1.98, 5.88, 11.63], [0.01, 7.05, 13.65], [-1.95, 4.67, 13.64], [-1.95, 2.31, 13.67], [-3.93, 3.52, 15.5], [1.99, 8.25, 15.79], [-2.0, 5.77, 15.73], [-0.09, 7.09, 17.48], [-2.2, 4.84, 17.93], [-1.97, 1.9, 18.23], [1.84, 6.08, 30.88], [0.99, 9.6, 30.57], [-0.15, 3.41, 30.51], [-0.94, 7.04, 30.09], [-0.79, 0.98, 29.99], [1.16, 7.47, 28.7], [-2.42, 4.98, 28.51], [0.79, 4.78, 28.12], [-0.52, 9.56, 28.04], [-1.25, 2.37, 27.67], [-0.92, 6.91, 27.39], [0.92, 2.83, 26.12], [1.25, 7.41, 25.92], [-3.48, 3.73, 25.51], [-0.79, 4.92, 25.47], [-1.54, 8.29, 25.07], [-1.21, 2.29, 24.85], [0.61, 8.78, 23.56], [0.96, 2.78, 23.31], [0.21, 6.14, 22.95], [2.89, 7.37, 22.86], [-1.85, 3.66, 22.5], [-1.5, 8.2, 22.28], [0.36, 4.1, 21.01], [0.67, 8.71, 20.73], [-0.09, 1.51, 20.24], [-1.39, 6.23, 20.34], [1.8, 6.03, 20.05], [-1.7, 3.61, 19.73], [0.05, 10.3, 18.33], [-2.13, 9.6, 30.88], [-2.98, 13.13, 30.57], [-4.12, 6.93, 30.51], [-4.92, 10.56, 30.09], [-4.77, 4.5, 29.99], [-2.82, 11.0, 28.7], [-6.4, 8.51, 28.51], [-3.19, 8.3, 28.12], [-4.5, 13.08, 28.04], [-5.23, 5.9, 27.67], [-4.9, 10.43, 27.39], [-3.06, 6.35, 26.12], [-2.73, 10.94, 25.92], [-7.45, 7.25, 25.51], [-4.77, 8.45, 25.47], [2.44, 4.77, 25.07], [-5.19, 5.82, 24.85], [-3.36, 12.33, 23.56], [-3.03, 6.3, 23.33], [-3.75, 9.67, 22.97], [-1.11, 10.88, 22.91], [-5.81, 7.2, 22.48], [2.49, 4.71, 22.27], [-3.65, 7.64, 20.95], [-3.31, 12.3, 20.75], [-4.05, 5.04, 20.4], [-5.26, 9.77, 20.39], [-2.12, 9.52, 20.07], [-5.76, 7.17, 19.56], [-3.89, 10.75, 18.3]], "relaxed_positions_A": [[-3.98, 10.58, 7.79], [-1.99, 8.27, 7.52], [-5.97, 5.83, 7.53], [-3.98, 7.05, 9.58], [-1.99, 11.77, 9.61], [-1.99, 9.37, 9.61], [-3.98, 10.57, 11.64], [-1.99, 8.21, 11.63], [-5.96, 5.88, 11.63], [-3.97, 7.03, 13.6], [-1.97, 11.79, 13.65], [-1.98, 9.45, 13.57], [-4.0, 10.57, 15.46], [-2.0, 8.18, 15.52], [-5.87, 5.79, 15.76], [-3.89, 7.24, 17.57], [-1.9, 11.91, 18.36], [-1.98, 9.56, 17.41], [-0.0, 3.53, 7.79], [-5.96, 8.27, 7.52], [1.98, 5.83, 7.53], [-0.0, 0.01, 9.58], [1.98, 4.73, 9.61], [-5.97, 9.37, 9.61], [-0.0, 3.53, 11.64], [-5.96, 8.21, 11.63], [1.99, 5.88, 11.63], [-3.98, 14.06, 13.63], [1.94, 4.66, 13.6], [-6.01, 9.37, 13.66], [-0.02, 3.46, 15.71], [-5.95, 8.18, 15.69], [1.92, 5.83, 15.6], [-3.96, 13.87, 17.41], [1.96, 4.62, 17.68], [-6.07, 9.23, 17.87], [-3.98, 3.53, 7.79], [1.99, 8.27, 7.52], [-1.99, 5.83, 7.53], [-0.0, 7.05, 9.58], [-1.99, 4.73, 9.61], [-1.99, 2.32, 9.61], [-3.98, 3.53, 11.64], [1.99, 8.21, 11.63], [-1.98, 5.88, 11.63], [-0.0, 7.05, 13.59], [-1.95, 4.66, 13.63], [-1.97, 2.32, 13.67], [-3.95, 3.51, 15.48], [2.0, 8.23, 15.74], [-2.01, 5.77, 15.71], [-0.07, 7.08, 17.44], [-2.23, 4.84, 17.91], [-1.99, 1.99, 18.15], [1.91, 6.06, 30.88], [1.06, 9.59, 30.57], [-0.08, 3.39, 30.51], [-0.87, 7.03, 30.09], [-0.72, 0.96, 30.0], [1.23, 7.46, 28.7], [-2.35, 4.97, 28.51], [0.86, 4.76, 28.13], [-0.45, 9.54, 28.04], [-1.18, 2.36, 27.67], [-0.85, 6.89, 27.39], [0.99, 2.82, 26.13], [1.32, 7.4, 25.93], [-3.41, 3.71, 25.51], [-0.72, 4.91, 25.47], [-1.47, 8.28, 25.08], [-1.14, 2.28, 24.85], [0.68, 8.76, 23.56], [0.99, 2.77, 23.32], [0.23, 6.13, 22.95], [2.93, 7.37, 22.87], [-1.83, 3.68, 22.48], [-1.47, 8.2, 22.28], [0.37, 4.12, 21.0], [0.69, 8.69, 20.73], [-0.08, 1.56, 20.21], [-1.38, 6.22, 20.33], [1.81, 5.99, 20.07], [-1.73, 3.62, 19.72], [0.02, 10.33, 18.33], [-2.07, 9.58, 30.88], [-2.91, 13.11, 30.57], [-4.05, 6.91, 30.51], [-4.85, 10.55, 30.09], [-4.7, 4.48, 30.0], [-2.75, 10.98, 28.7], [-6.33, 8.49, 28.51], [-3.12, 8.29, 28.13], [-4.43, 13.06, 28.04], [-5.16, 5.88, 27.67], [-4.83, 10.42, 27.39], [-2.99, 6.34, 26.13], [-2.66, 10.92, 25.93], [-7.38, 7.23, 25.51], [-4.7, 8.43, 25.47], [2.51, 4.75, 25.08], [-5.12, 5.8, 24.85], [-3.31, 12.29, 23.57], [-2.99, 6.3, 23.33], [-3.73, 9.63, 22.97], [-1.06, 10.85, 22.93], [-5.79, 7.18, 22.49], [2.5, 4.69, 22.3], [-3.62, 7.61, 20.9], [-3.29, 12.25, 20.78], [-4.11, 5.04, 20.41], [-5.26, 9.73, 20.43], [-2.13, 9.5, 20.07], [-5.8, 7.16, 19.57], [-3.95, 10.72, 18.3]], "largest_force_eV_per_A": 0.027}, "notes_on_the_results": {"warnings": ["The interface has rearranged, moving an atom of Ni in Zr₂Ni by 3.0 Å. The work includes that, and another search could end elsewhere."]}, "run_times": ["structure search with the learned potential PET-MAD and D3 (114 atoms): 274 s on 16 vCPUs (AMD EPYC).", "r²SCAN+rVV10 relaxation of a slab in our DFT code, 7 runs (54 to 114 atoms): 38 to 255 s each on 16 vCPUs (AMD EPYC, Intel Xeon).", "r²SCAN+rVV10 single point of a slab in our DFT code, 7 runs (54 to 114 atoms): 25 to 237 s each on 16 vCPUs (AMD EPYC, Intel Xeon)."]}